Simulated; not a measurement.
{"formula": "BaCu2SiS4", "space_group": "I222", "property": "dielectric response", "method": {"name": "r²SCAN perturbation theory, at 0 K", "program": "dft", "known_error": "In our tests against measurements, in r²SCAN, electronic permittivities over 5, in transition metals' compounds, were typically 16% too high (12 crystals)."}, "notes": ["In our tests on crystals that have gaps under 1.5 eV and no Pb or Bi, the electronic permittivity was up to 40% off.", "Our six compounds of Cu had electronic permittivities 15 to 38% too high.", "The indices and the reflectance, at normal incidence, hold well below the gap and above the vibrations, and the polarisability is by Clausius and Mossotti's relation. A single permittivity is a mean over directions, and the single index and the reflectance follow from the mean electronic permittivity. The principal indices are listed lowest first, and the birefringence is their spread.", "Tensors have x along a and y in the plane of a and b, and a Born tensor is that of the atom at its site's listed position, with a row for each direction of the field.", "The listed frequencies are harmonic, at Γ and transverse, with each degenerate set given once. Stability away from Γ wasn't calculated.", "The remaining notes are on the crystal's structure and ground state.", "r²SCAN puts Cu's and Ag's filled d levels too high, so such a compound's gap is typically 0.6 to 1.1 eV too narrow, and can close."], "caution": "Some of these results are doubtful; see the notes after them.", "structure": {"cell": {"a": 6.107, "b": 7.279, "c": 8.046}, "sites": [["Ba", "2a", 0, 0, 0], ["Cu", "4j", 0, 0.5, 0.1627], ["Si", "2c", 0, 0, 0.5], ["S", "8k", 0.2029, 0.1678, 0.6554]], "relaxed_in": "r²SCAN", "starting_structure": "a calculated one, made by putting other elements into a structure from the Materials Project or the Crystallography Open Database and relaxing it with the learned potential PET-OMat"}, "values": {"static_permittivity": null, "electronic_permittivity": 5.55, "ionic_permittivity": null, "refractive_index": 2.36, "principal_refractive_indices": [2.306, 2.333, 2.426], "birefringence": 0.12, "reflectance_below_the_gap": 0.163, "electronic_polarisability_Å3_per_formula_unit": 25.7, "static_permittivity_tensor": null, "electronic_permittivity_tensor": [[5.89, 0, 0], [0, 5.32, 0], [0, 0, 5.44]], "born_charges_e": [{"site": "Ba", "mean": 2.81, "tensor": [[2.17, 0, 0], [0, 3.07, 0], [0, 0, 3.2]]}, {"site": "Cu", "mean": 0.69, "tensor": [[0.65, 0.23, 0], [0.22, 0.82, 0], [0, 0, 0.6]]}, {"site": "Si", "mean": 2.75, "tensor": [[3.35, 0, 0], [0, 2.09, 0], [0, 0, 2.8]]}, {"site": "S", "mean": -1.73, "tensor": [[-1.7, -0.6, -0.17], [-0.39, -1.7, -0.33], [0.05, -0.35, -1.8]]}], "infrared_active_frequencies_cm-1": [14, 42, 54, 69, 73, 125, 150, 164, 188, 226, 250, 284, 353, 361, 493, 501, 502], "permittivity_that_each_adds": null, "other_optical_frequencies_cm-1": [107, 205, 296, 380], "highest_polar_longitudinal_frequency_cm-1": 526}, "ground_state": {"method": "r²SCAN", "program": "dft", "energy_above_hull_meV_per_atom": 39, "magnetic_order": "none"}, "notes_on_the_results": {"notes": ["The least direct gap is only 1.38 eV in r²SCAN, whose gaps are usually too narrow, so the electronic permittivity and the figures that grow with it may be too large. In our tests r²SCAN's ε∞ was 7% above measurement in GaAs, but 29% in Cu₂O, whose band edge has d states.", "The static permittivity is too unsure to count as a result. A polar vibration, at 14 cm⁻¹, is too near zero to tell whether the crystal would distort, since for such a vibration a real frequency under 20 cm⁻¹ can't be told from an imaginary one. As calculated, the static permittivity would be 32.0 along a, 18.5 along b and 9.69 along c, with a mean of 20.1. The polar vibrations' mean frequency, weighted by what each adds and taken over inverse squares, is only roughly 19 cm⁻¹.", "The lowest optical vibration's kinetic energy is 87% Cu and 12% S, and the highest one's 63% Si and 37% S.", "In this method a strain lowers the structure's energy, so it is mechanically unstable, and these values are for it undistorted."]}, "run_times": {"this_property": ["r²SCAN DFPT Γ-point phonons, permittivity and Born charges with their ground state (8 atoms, 5×5×5 k-mesh, further k-points of its own for the field's response): 83 s on 16 vCPUs (Intel Xeon).", "r²SCAN DFPT Γ-point phonons with their ground state (8 atoms, 8×8×8 k-mesh): 83 s on 16 vCPUs (Intel Xeon).", "Together these used 44 vCPU-minutes."]}}